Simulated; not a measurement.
{"formula": "SrSb2F12", "space_group": "P-1", "property": "band gap", "method": {"name": "HSE06, without phonons or spin–orbit coupling, but for the values that name the coupling", "program": "dft"}, "notes": ["The change that spin–orbit coupling makes to the gap is from HSE06 made self-consistent with it.", "Coordinates of k are in the reciprocal axes of the conventional cell."], "caution": "The crystal's structure or ground state is in some doubt; see the notes after the results.", "structure": {"cell": {"a": 4.785, "b": 4.815, "c": 8.762, "alpha": 100.92, "beta": 91.37, "gamma": 97.77}, "sites": [["Sr", "1a", 0, 0, 0], ["Sb", "2i", 0.4113, 0.3062, 0.7246], ["F", "2i", 0.1704, 0.9541, 0.717], ["F", "2i", 0.1295, 0.4531, 0.8615], ["F", "2i", 0.2404, 0.4049, 0.555], ["F", "2i", 0.3559, 0.3358, 0.2115], ["F", "2i", 0.3041, 0.8594, 0.3832], ["F", "2i", 0.4425, 0.7946, 0.0872]], "relaxed_in": "r²SCAN+rVV10", "starting_structure": "a guess, made by putting other elements into another crystal's structure, and relaxing or resizing it with learned potentials"}, "values": {"band_gap_eV": 7.24, "gap_type": "direct", "valence_top_at": "Γ", "conduction_bottom_at": "Γ", "least_direct_gap_eV": 7.24, "band_gap_with_spin_orbit_eV": 7.24, "least_direct_gap_with_spin_orbit_eV": 7.24}, "ground_state": {"method": "r²SCAN+rVV10", "program": "dft", "energy_above_hull_meV_per_atom": 0, "band_gap_eV": 5.73, "band_gap_with_spin_orbit_eV": 5.74, "magnetic_order": "none"}, "notes_on_the_results": {"notes": ["The valence bands are as high at the zone-boundary point k = (0, 0, 0.5), to within 0.01 eV.", "The remaining notes are on the crystal's structure and ground state.", "The crystal's relaxation moved far from the starting structure."], "on_the_method": {"known_error": "In our tests on 19 halides to which it gave over 6 eV, HSE06 was 2 eV narrower than the measured gap on average."}}, "run_times": {"this_property": ["HSE06 single point with band energies, 2 runs (15 atoms): 14 s (24 k-points, bands at 1 k-point) and 20 s (32 k-points, bands at 5 k-points) on 16 vCPUs (AMD EPYC).", "HSE06+SOC single point with band energies (15 atoms, 24 k-points, bands at 1 k-point): 1.9 min on 16 vCPUs (AMD EPYC).", "Together these used 40 vCPU-minutes."]}}